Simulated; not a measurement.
{"film": "amorphous Si₃N₄", "guest": "Tl", "method": "Plane-wave PAW DFT in our DFT code, at Γ, in fixed periodic cells with one added atom of the guest. Many starts were proposed by a learned potential, and r²SCAN found every structure here, with a cutoff of 330 eV, coarse grids and a held total spin. Energies are single points at those structures, with a free spin and the program's search for lower electronic states, in r²SCAN, r²SCAN+rVV10 and PBEsol at 570 eV, and in HSE06 and DD-PBE0 at 510 eV. (The cutoffs are smooth, and the program's warnings quote their upper ends, 10% higher.) Another method may prefer another site, spin or path than r²SCAN's. DD-PBE0 is PBE0 with 1/ε∞ of exact exchange, here 0.24. A full shell with a wide gap was tested for a magnetic state only in r²SCAN. There is no spin–orbit coupling, and no thermal or zero-point term. A cell's highest filled and lowest empty Kohn–Sham levels are given where they lie at the guest, shifted for its images, which can put them outside the gap.", "cells": "The film is modelled by 6 periodic cells, with no surface, which were chosen from 32 for a low energy, a wide gap and few dangling bonds. First learned NEP potentials quenched them from the melt at a median rate of about 20 K/ps and a chosen density, with springs against gas molecules, and the learned PET-MAD-S 1.6 annealed those. r²SCAN, in an earlier build of our DFT code, then aged each by keeping whichever of over 100 local disturbances lowered it, and r²SCAN+rVV10 relaxed it to zero stress. This record uses 4 of them.", "check_against_measurements": "We found no measured energy of solution or charge level to check these against. Ten ions' bonds in silica, two silicate glasses and As₂Se₃ were a mean of 3.7% from those in X-ray absorption, and mostly too long, which missed our mark of 3%. The measured ions have compensating charges nearby, which these lack, and six are in a glass of another composition.", "known_errors": "Cells scatter by a median 0.14 eV, and in 10 trials another seed's first search moved the stablest energy by a mean of 0.15 eV (each about 6% of a typical one), and at worst by 0.65 eV. In cells four times as large, 9 energies at charge +1 moved by a mean of 0.02 eV (about 1%), 16 at +2 by 0.10 eV (2%), and 10 at higher charges by 0.25 eV (5%), and at worst by 0.53 eV. About a tenth of charged sites have a potential that is centred away from the guest, and can be further off. VASP's r²SCAN, at the same structures, differed from 21 energies of solution by a mean of 0.04 eV (1.5%). A search twice as hard found a site over 0.1 eV lower for 16 of 81 charges, and ended that much higher for 3. Real films have rarer and deeper sites, and other defects, than a few small cells do, and their density may differ.", "film_alone": {"atoms_in_a_cell": {"N": 64, "Si": 48}, "density_g_per_cm3": 3.08, "r²SCAN_permittivity_at_Γ_as_a_median_of_three_cells": {"static": 8.44, "optical": 4.11}, "gap_at_Γ_eV": {"r²SCAN": 3.44, "r²SCAN+rVV10": 3.4, "PBEsol": 2.91, "HSE06": 4.31, "DD-PBE0": 4.98}, "flaws_summed_over_these_cells": {"N with 4 bonds": 14, "N with 2 bonds": 8, "Si with 5 bonds": 6}}, "definitions": "An energy of solution is that of moving one atom from its own crystal (hcp Tl, relaxed in each semilocal method on a dense mesh), or from the vacuum, to the lowest site found in a cell. Any electrons go to or from the middle of that method's gap. A real contact sets another Fermi level, and each eV higher adds the charge × 1 eV, so a negative energy needn't mean that the metal dissolves. A charge is the whole cell's, and needn't be the guest's oxidation state. Its images are corrected by Kumagai and Oba's scheme. Charges from 0 to +3 were tried. A learned potential relaxed over 100 starts in a cell, in its voids and its bonds, and at each charge r²SCAN relaxed the lowest few and some others. In cell 2 r²SCAN also started from low sites found there for In. The guest replaces no atom, so a slow reaction with the film could end lower. A charge has values only if r²SCAN leaves no loose electron, hole or spin in the film in at least half of the cells, though the film's own bonds may take up or give a pair of electrons. A level under 0 or over the gap lies in a band. Two of the film's atoms count as bonded up to 0.33 Å over their covalent radii's sum, unless both are Si, Ge, B or P and they share two or more N, O or C neighbours. A bond is listed as broken or made only if their distance also changes by over 0.5 Å, and a metal's contacts with metals, Si or Ge aren't listed.", "stablest_charge_at_mid-gap": {"r²SCAN": "+1", "r²SCAN+rVV10": "+1", "PBEsol": "+1", "HSE06": "+1", "DD-PBE0": "+1"}, "its_mean_energy_of_solution_eV": {"from_its_crystal": {"r²SCAN": 1.56, "r²SCAN+rVV10": 1.28, "PBEsol": 1.29}, "from_the_free_atom": {"r²SCAN": -0.53, "r²SCAN+rVV10": -1.07, "PBEsol": -1.09, "HSE06": -0.38, "DD-PBE0": -0.38}}, "references'_moments_μB": {"the_free_atom": 1.0}, "mean_charge_levels_over_the_valence_edge_eV": {"r²SCAN": {"+3/+2": -0.34, "+2/+1": -0.21}, "r²SCAN+rVV10": {"+3/+2": -0.33, "+2/+1": -0.22}, "PBEsol": {"+3/+1": -0.33}, "HSE06": {"+3/+1": 0.4}, "DD-PBE0": {"+3/+1": 0.73}}, "methods_agree_on": {"the_stablest_charge": true, "the_sign_from_its_crystal": true, "the_sign_from_the_free_atom": true}, "by_charge": {"+1": {"mean_from_its_crystal_eV": {"r²SCAN": 1.56, "r²SCAN+rVV10": 1.28, "PBEsol": 1.29}, "mean_from_the_free_atom_eV": {"r²SCAN": -0.53, "r²SCAN+rVV10": -1.07, "PBEsol": -1.09, "HSE06": -0.38, "DD-PBE0": -0.38}, "r²SCAN_lowest_sites": {"cell 1": {"charge_correction_in_that_eV": 0.05, "film's_bonds_changed": {"broken": {"Si–N": 6}, "made": {"Si–N": 9}}, "neighbours_Å": "N 2.65", "guest's_Bader_charge_e": 0.68, "cell's_moment_μB": 0, "atoms_within_3.6_Å_of_the_guest_xyz": "N -1.27 2.03 -1.15; N 0.99 2.12 1.63; N 2.05 1.75 -0.98; N -1.42 -2.40 -0.90; N 0.14 0.65 -2.90; N 2.52 -1.49 0.69; N 0.11 -2.53 1.64; N 1.18 -0.30 2.89; Si 1.58 -1.80 2.15; Si -2.72 1.15 -1.31; N -3.27 -0.26 -0.45; Si -0.25 -3.31 0.14; Si 1.59 2.91 0.23; Si 1.72 1.18 -2.60; Si -2.82 -1.90 0.02; N -2.60 -1.69 1.73; Si -0.51 2.56 2.45"}, "cell 2": {"from_its_crystal_eV": 3.18, "charge_correction_in_that_eV": 0.2, "film's_bonds_changed": "none", "neighbours_Å": "N 2.44, N 2.61, N 2.62, Si 2.85", "guest's_Bader_charge_e": 0.61, "cell's_moment_μB": 0, "highest_filled_level": {"over_the_film's_valence_edge_eV": -0.22, "share_on_the_guest": 0.27}, "atoms_within_3.6_Å_of_the_guest_xyz": "N -1.85 0.47 1.52; N -1.13 -1.51 -1.80; N 0.28 1.37 -2.21; N 1.45 2.42 0.14; N 2.61 0.28 -1.08; Si 2.60 1.12 0.38; Si 0.50 -2.08 -1.95; N 1.83 -2.10 -0.81; Si -1.59 -1.14 2.17; N 0.01 -1.08 2.82; Si 1.68 0.45 -2.48; N 2.39 0.16 1.89; N -1.69 -2.38 0.94; N 0.37 1.80 2.56; Si 1.05 0.30 3.00; Si -3.14 0.53 0.36; Si 0.62 2.86 -1.34; Si -2.32 -2.20 -0.71; Si -1.38 1.87 2.52; N -0.96 3.32 -0.86; N 1.17 -1.07 -3.20"}, "cell 3": {"from_its_crystal_eV": 1.22, "charge_correction_in_that_eV": 0.19, "film's_bonds_changed": "none", "neighbours_Å": "N 2.48, N 2.63, N 2.64, Si 2.88, Si 3.12", "guest's_Bader_charge_e": 0.63, "cell's_moment_μB": 0, "highest_filled_level": {"over_the_film's_valence_edge_eV": -0.5, "share_on_the_guest": 0.22}, "atoms_within_3.6_Å_of_the_guest_xyz": "N 1.32 -1.74 1.17; N -0.77 -0.70 -2.42; N -0.90 -0.51 2.43; N -2.30 -1.51 -0.28; Si 0.43 0.50 -2.81; Si 0.05 -1.97 2.19; N 1.79 1.17 -2.13; Si 0.04 1.03 2.88; Si 2.11 2.18 0.76; N 0.75 3.04 0.07; N 1.69 1.42 2.29; N 3.09 0.92 0.03; N -3.15 0.64 0.99; N -0.97 2.26 2.30; Si -0.73 3.26 0.92; Si -3.44 -0.35 -0.43; N -2.04 2.86 -0.21; Si -1.83 -3.05 -0.35; N 1.36 -2.46 -2.21; Si -0.24 -2.34 -2.70; Si -2.68 -0.26 2.39"}, "cell 4": {"from_its_crystal_eV": 1.02, "charge_correction_in_that_eV": 0.14, "film's_bonds_changed": {"broken": {"Si–N": 1}, "made": {"Si–N": 1}}, "neighbours_Å": "N 2.41, Si 3.01", "guest's_Bader_charge_e": 0.65, "cell's_moment_μB": 0, "atoms_within_3.6_Å_of_the_guest_xyz": "N 1.04 -0.78 2.03; N 1.23 1.76 -1.79; N -0.47 2.20 1.76; N 2.13 -1.88 -0.27; N -2.71 0.86 0.61; Si 1.46 -2.19 1.27; Si -1.79 2.32 0.66; N -1.22 2.80 -0.85; N -0.25 -2.66 -1.74; Si 1.39 -2.34 -1.77; N 2.77 1.75 0.47; Si -0.32 2.38 -2.29; N -2.17 -0.94 -2.48; N 0.07 -3.28 1.04; Si 2.20 0.53 -2.60; N 1.57 -1.09 -2.90; Si -0.97 -3.36 -0.35; N -2.47 -2.50 -0.18; Si 2.00 2.86 -0.63; Si -0.74 1.32 3.25"}}}, "+2": {"mean_from_its_crystal_eV": {"r²SCAN": 3.49, "r²SCAN+rVV10": 3.21, "PBEsol": 3.09}, "mean_from_the_free_atom_eV": {"r²SCAN": 1.4, "r²SCAN+rVV10": 0.85, "PBEsol": 0.71, "HSE06": 1.44, "DD-PBE0": 1.44}, "r²SCAN_lowest_sites": {"cell 1": {"from_its_crystal_eV": 3.01, "charge_correction_in_that_eV": 0.4, "film's_bonds_changed": {"broken": {"Si–N": 6}, "made": {"Si–N": 9}}, "neighbours_Å": "N 2.65", "guest's_Bader_charge_e": 0.69, "cell's_moment_μB": 1.0, "atoms_within_3.6_Å_of_the_guest_xyz": "N -1.29 2.04 -1.11; N 2.03 1.77 -0.96; N 0.93 2.14 1.65; N -1.44 -2.38 -0.87; N 0.11 0.67 -2.87; N 2.50 -1.48 0.73; N 0.09 -2.51 1.67; N 1.14 -0.28 2.92; Si 1.55 -1.79 2.18; Si -2.74 1.17 -1.27; Si -0.27 -3.28 0.17; Si 1.69 1.20 -2.58; Si 1.56 2.92 0.26; N -3.30 -0.24 -0.42; Si -2.84 -1.87 0.06; N -2.63 -1.66 1.76"}, "cell 2": {"from_its_crystal_eV": 4.4, "charge_correction_in_that_eV": 0.4, "film's_bonds_changed": {"broken": {"Si–N": 3}, "made": {"Si–N": 3}}, "neighbours_Å": "N 2.17, N 2.28, N 2.50, N 2.60", "guest's_Bader_charge_e": 0.91, "cell's_moment_μB": 1.0, "guest's_Hirshfeld_moment_μB": 0.31, "highest_filled_level": {"over_the_film's_valence_edge_eV": 0.64, "share_on_the_guest": 0.32}, "lowest_empty_level": {"over_the_film's_valence_edge_eV": 1.46, "share_on_the_guest": 0.32}, "atoms_within_3.6_Å_of_the_guest_xyz": "N -0.47 -1.40 1.58; N 0.01 -0.05 -2.28; N 2.48 -0.21 0.21; N 0.91 2.23 0.99; Si -1.52 -0.75 -2.28; N -1.50 -2.13 -1.18; Si 0.94 1.29 -2.46; N -1.61 0.96 2.33; Si 2.48 1.44 0.89; Si -0.26 2.00 2.29; Si -1.80 -0.73 2.45; N -2.42 2.05 -0.01; Si -0.50 -3.11 1.22; N 0.79 2.85 -1.69; N 0.69 -3.40 -0.02; Si -0.08 -3.13 -1.53; Si -3.05 1.11 1.33"}, "cell 3": {"from_its_crystal_eV": 3.43, "charge_correction_in_that_eV": 0.77, "film's_bonds_changed": "none", "neighbours_Å": "N 2.31, N 2.54, N 2.61, N 2.69", "guest's_Bader_charge_e": 0.91, "cell's_moment_μB": 1.0, "guest's_Hirshfeld_moment_μB": 0.29, "lowest_empty_level": {"over_the_film's_valence_edge_eV": -0.6, "share_on_the_guest": 0.3}, "atoms_within_3.6_Å_of_the_guest_xyz": "N 1.23 -1.47 1.28; N -0.86 -0.42 -2.36; N -1.00 -0.24 2.40; N -2.37 -1.24 -0.25; Si -0.09 -1.74 2.25; Si 0.33 0.77 -2.83; N 1.66 1.39 -2.08; Si -0.06 1.28 2.89; N 2.98 1.16 0.05; Si 2.00 2.42 0.77; N 1.57 1.66 2.30; N 0.61 3.24 0.08; N 1.24 -2.21 -2.18; Si -0.35 -2.09 -2.68; Si -1.95 -2.80 -0.33; N -0.86 -3.16 1.26; N -3.28 0.89 1.01; Si -3.55 -0.10 -0.41; N -1.09 2.50 2.32"}, "cell 4": {"from_its_crystal_eV": 3.11, "charge_correction_in_that_eV": 0.7, "film's_bonds_changed": {"broken": {"Si–N": 1}, "made": {"Si–N": 1}}, "neighbours_Å": "N 2.24, N 2.55, N 2.66", "guest's_Bader_charge_e": 0.91, "cell's_moment_μB": 1.0, "guest's_Hirshfeld_moment_μB": 0.3, "lowest_empty_level": {"over_the_film's_valence_edge_eV": -0.26, "share_on_the_guest": 0.31}, "atoms_within_3.6_Å_of_the_guest_xyz": "N 0.71 -1.03 1.86; N 0.83 1.47 -1.91; N -0.82 1.99 1.56; N 1.78 -2.07 -0.47; N 2.40 1.55 0.28; Si 1.11 -2.46 1.05; Si -2.16 2.11 0.46; N -3.03 0.62 0.39; N -1.57 2.60 -1.04; Si 1.65 2.67 -0.81; Si -0.70 2.16 -2.48; Si 1.86 0.29 -2.81; Si 1.04 -2.55 -1.97; Si -1.11 1.12 3.07; N -0.60 -2.81 -1.91; Si 1.56 -0.37 3.15"}}}, "+3": {"mean_from_its_crystal_eV": {"r²SCAN": 5.54, "r²SCAN+rVV10": 5.24, "PBEsol": 4.86}, "mean_from_the_free_atom_eV": {"r²SCAN": 3.46, "r²SCAN+rVV10": 2.89, "PBEsol": 2.47, "HSE06": 3.14, "DD-PBE0": 3.13}, "r²SCAN_lowest_sites": {"cell 1": {"charge_correction_in_that_eV": 1.44, "film's_bonds_changed": {"broken": {"Si–N": 2}, "made": {"N–N": 1, "Si–N": 2}}, "neighbours_Å": "N 2.71, N 2.75, N 2.76, Si 2.94", "guest's_Bader_charge_e": 0.67, "cell's_moment_μB": 0, "atoms_within_3.6_Å_of_the_guest_xyz": "N 1.92 1.60 -1.05; N 2.27 -1.36 0.74; N -1.35 2.23 -0.90; N 0.67 2.18 1.58; N -1.50 -2.24 -0.72; Si -2.48 1.59 0.14; N -0.42 0.92 -2.85; N -0.11 -2.44 1.81; N 0.94 -0.20 2.99; Si 1.37 -1.70 2.27; Si 1.23 1.33 -2.60; Si -0.40 -3.19 0.29; N -3.22 -0.01 -0.22; Si 1.50 2.91 0.22; Si -2.93 -1.75 0.16; N 1.60 -0.26 -3.08; Si 1.68 1.34 2.77; Si 2.43 -2.47 -0.58"}, "cell 2": {"from_its_crystal_eV": 5.17, "charge_correction_in_that_eV": 1.26, "film's_bonds_changed": {"broken": {"Si–N": 3}, "made": {"Si–N": 3}}, "neighbours_Å": "N 2.03, N 2.07, N 2.30, N 2.59", "guest's_Bader_charge_e": 1.34, "cell's_moment_μB": 0, "lowest_empty_level": {"over_the_film's_valence_edge_eV": 1.4, "share_on_the_guest": 0.32}, "atoms_within_3.6_Å_of_the_guest_xyz": "N -0.65 -1.12 1.57; N -0.28 0.34 -2.02; N 2.30 0.00 0.20; N 0.66 2.34 0.89; N -1.68 -1.87 -1.15; Si -1.77 -0.49 -2.25; Si 2.29 1.67 0.88; Si 0.74 1.58 -2.45; N -1.80 1.22 2.30; N 0.50 -3.15 -0.02; Si -2.00 -0.46 2.45; Si -0.69 -2.88 1.23; Si -0.45 2.23 2.27; Si -0.28 -2.89 -1.54; N -2.60 2.28 -0.03; Si 3.22 0.03 -1.34; N 1.85 -1.00 2.80; Si 2.89 -1.33 1.49; Si 0.19 -1.49 3.20; N 2.36 0.94 -2.50"}, "cell 3": {"from_its_crystal_eV": 6.16, "charge_correction_in_that_eV": 1.75, "film's_bonds_changed": {"broken": {"Si–N": 1}, "made": {"Si–N": 1}}, "neighbours_Å": "N 2.17, N 2.28, N 2.28, N 2.57", "guest's_Bader_charge_e": 1.31, "cell's_moment_μB": 0, "lowest_empty_level": {"over_the_film's_valence_edge_eV": -0.24, "share_on_the_guest": 0.35}, "atoms_within_3.6_Å_of_the_guest_xyz": "N 1.51 -0.71 1.38; N -2.22 -0.49 -0.17; N -0.57 0.36 -2.18; N -0.71 0.50 2.42; Si 0.19 -1.03 2.42; N 1.45 -1.49 -2.07; Si -0.15 -1.36 -2.61; N -0.50 -2.44 1.60; Si 0.61 1.56 -2.73; Si -2.47 -2.02 -0.68; N -1.23 -2.43 -1.85; Si -3.32 0.76 -0.32; N 1.92 2.16 -1.96; N -2.97 1.67 1.10; Si 0.20 2.03 2.95"}, "cell 4": {"from_its_crystal_eV": 5.01, "charge_correction_in_that_eV": 1.64, "film's_bonds_changed": {"broken": {"Si–N": 1}, "made": {"Si–N": 1}}, "neighbours_Å": "N 2.11, N 2.13, N 2.43, N 2.43", "guest's_Bader_charge_e": 1.29, "cell's_moment_μB": 0, "lowest_empty_level": {"over_the_film's_valence_edge_eV": 0.76, "share_on_the_guest": 0.3}, "atoms_within_3.6_Å_of_the_guest_xyz": "N 1.48 0.99 1.14; N -1.91 -0.04 -0.94; N 1.69 0.78 -1.56; N 0.27 -2.28 0.80; Si 2.23 1.72 -0.17; Si -2.90 0.79 0.40; Si 0.99 0.82 2.75; N 0.45 -0.74 2.96; N 1.24 -1.89 -2.12; Si 0.90 -2.98 -0.73; N -2.46 0.36 2.04; Si -2.07 -1.77 -1.72; N -2.17 2.32 0.78; Si 2.47 -0.65 -2.11; Si 1.25 -2.10 2.28; Si -1.98 1.32 -2.36; Si -1.40 -2.74 1.47; N -0.46 2.17 -2.61; Si 1.26 2.33 -2.32; N -1.07 -3.13 -1.27; N 1.56 3.14 -0.79"}}}}, "charges_with_no_value": {"0": "In r²SCAN an electron lies in the film, away from the guest, in most or all of the cells."}, "doubts": ["Some of these results are doubtful; see the notes after them."], "notes_on_the_results": {"doubts": ["At charge +1 in cell 1, the guest binds to or undoes a flaw of the cell's own (N with 2 bonds, N with 4 bonds, Si with 5 bonds), which may hold some of the charge, and may be rarer in a real film.", "At charge +1 in cell 1, the film ends 0.45 eV lower in r²SCAN once the guest is taken out again, and that gain isn't counted.", "At charge +1 in cell 3, the guest binds to or undoes a flaw of the cell's own (N with 2 bonds), which may hold some of the charge, and may be rarer in a real film.", "At charge +1 in cell 4, the guest binds to or undoes a flaw of the cell's own (N with 2 bonds), which may hold some of the charge, and may be rarer in a real film.", "At charge +2 in cell 1, in r²SCAN, r²SCAN+rVV10, PBEsol, HSE06 and DD-PBE0, a hole lies in the film, or in a new bond between its anions.", "At charge +2 in cell 1, the guest binds to or undoes a flaw of the cell's own (N with 2 bonds, N with 4 bonds, Si with 5 bonds), which may hold some of the charge, and may be rarer in a real film.", "At charge +2 in cell 1, the film ends 0.45 eV lower in r²SCAN once the guest is taken out again, and that gain isn't counted.", "At charge +2 in cell 2, the guest binds to or undoes a flaw of the cell's own (N with 2 bonds, N with 4 bonds), which may hold some of the charge, and may be rarer in a real film.", "At charge +2 in cell 3, the guest binds to or undoes a flaw of the cell's own (N with 2 bonds), which may hold some of the charge, and may be rarer in a real film.", "At charge +2 in cell 4, the guest binds to or undoes a flaw of the cell's own (N with 2 bonds), which may hold some of the charge, and may be rarer in a real film.", "At charge +3 in cell 1, in r²SCAN, r²SCAN+rVV10, PBEsol, HSE06 and DD-PBE0, a hole lies in the film, or in a new bond between its anions.", "At charge +3 in cell 2, the guest binds to or undoes a flaw of the cell's own (N with 2 bonds, N with 4 bonds), which may hold some of the charge, and may be rarer in a real film.", "At charge +3 in cell 3, the guest binds to or undoes a flaw of the cell's own (N with 2 bonds, N with 4 bonds), which may hold some of the charge, and may be rarer in a real film.", "At charge +3 in cell 4, the guest binds to or undoes a flaw of the cell's own (N with 2 bonds), which may hold some of the charge, and may be rarer in a real film."]}, "run_times": ["the guest's starting places, by geometry alone, 4 runs: 14 to 16 s each on 4 vCPUs (Intel Xeon).", "relaxations with a learned potential, and not DFT, 32 runs (113 atoms): 4 to 27 s each on one shared H100.", "relaxations at each charge, in r²SCAN at the searches' cutoff, in our DFT code, 4 runs (113 atoms): 940 to 1,176 s each on 8 vCPUs (AMD EPYC, AMD EPYC 9755, Intel Xeon).", "relaxations at each charge, in r²SCAN at the searches' cutoff, in our DFT code, 5 runs (113 atoms): 36 to 196 s each on 4 vCPUs (AMD EPYC, AMD EPYC 9755).", "single points in r²SCAN, then r²SCAN+rVV10, then PBEsol, with the search for lower states, in our DFT code, 20 runs (112 to 113 atoms): 47 to 619 s each on 8 vCPUs (AMD EPYC, Intel Xeon).", "single points in HSE06, then DD-PBE0, with the search for lower states, in our DFT code, 4 runs (112 atoms): 13 to 22 s each on one H200.", "relaxations of the film with the guest taken out, in r²SCAN at the searches' cutoff, in our DFT code, 4 runs (112 atoms): 120 to 252 s each on 4 vCPUs (AMD EPYC, Intel Xeon).", "single points in r²SCAN, with the search for lower states, in our DFT code, 3 runs (112 atoms): 114 to 210 s each on 8 vCPUs (AMD EPYC, Intel Xeon).", "single points in HSE06, then DD-PBE0, with the search for lower states, in our DFT code, 2 runs (113 atoms): 21 to 45 s each on one H100.", "single points in HSE06, then DD-PBE0, with the search for lower states, in our DFT code, 14 runs (113 atoms): 84 to 783 s each on 16 vCPUs (AMD EPYC, Intel Xeon).", "the free atom in r²SCAN, in our DFT code (1 atoms): 1,729 s on 8 vCPUs (Intel Xeon).", "the free atom in r²SCAN+rVV10, in our DFT code (1 atoms): 663 s on 8 vCPUs (AMD EPYC).", "the free atom in PBEsol, in our DFT code (1 atoms): 1,357 s on 8 vCPUs (Intel Xeon).", "the free atom in HSE06, in our DFT code (1 atoms): 475 s on 8 vCPUs (Intel Xeon).", "the free atom in DD-PBE0, in our DFT code (1 atoms): 341 s on 8 vCPUs (AMD EPYC).", "the guest's own crystal, relaxed in r²SCAN, in our DFT code (2 atoms): 27 s on 8 vCPUs (AMD EPYC).", "the guest's own crystal, relaxed in r²SCAN+rVV10, in our DFT code (2 atoms): 35 s on 8 vCPUs (Intel Xeon).", "the guest's own crystal, relaxed in PBEsol, in our DFT code (2 atoms): 21 s on 8 vCPUs (Intel Xeon)."]}